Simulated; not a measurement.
{"formula": "PuZrF7", "space_group": "P2_1", "property": "electric field gradients and quadrupole couplings", "method": {"name": "r²SCAN+U (U = 1 eV on Pu)", "program": "dft", "known_error": "In our tests on 74 crystals, none a known magnet or with a U, 83 quadrupole couplings lay typically 10% from the measured ones, but small ones can be far off, and in four salts with nearly degenerate d orbitals Fe's Mössbauer splittings were mostly 1.6 to 3 times too large."}, "notes": ["The gradients are for atoms at rest. Vzz is the tensor's principal value of largest size. A coupling is the size of eQVzz/h, for the isotope's tabulated quadrupole moment Q (Stone, IAEA, INDC(NDS)-0833, 2021). A site's number counts its element's sites in the structure's order.", "Spin–orbit coupling is left out, which can move the gradients at and beside Pu. In our tests it moved some heavy elements' by next to nothing, and Bi's in Bi₂Se₃ by over half.", "The gradients are those of the magnetic state, whose order, uneven filling of the orbitals or slight distortion can give a site a gradient or an asymmetry that the structure's symmetry forbids. Where it makes a site's atoms differ, the largest is given. An NQR line leaves out the hyperfine field of that order, which would split it.", "The remaining notes are on the crystal's structure and ground state.", "With spin–orbit coupling a gap in r²SCAN+U is usually too narrow, so it needn't be nearer the real one than the gap without.", "r²SCAN+U can choose the wrong magnetic order, or give one to a crystal that really has none."], "caution": "The crystal's structure or ground state is in some doubt; see the notes after the results.", "values": {"sites": {"Pu": {"Vzz_1e21_V_per_m2": null}, "Zr": {"Vzz_1e21_V_per_m2": 1.44, "asymmetry": 0.78, "Vzz_axis": "at 89° to its shortest bond (to F)", "isotope": "91Zr", "quadrupole_coupling_size_MHz": 6.12, "highest_NQR_line_MHz": 1.68}, "F1": {"Vzz_1e21_V_per_m2": 5.3, "asymmetry": 0.59}, "F2": {"Vzz_1e21_V_per_m2": 4.74, "asymmetry": 0.37}, "F3": {"Vzz_1e21_V_per_m2": 5.1, "asymmetry": 0.15}, "F4": {"Vzz_1e21_V_per_m2": 5.02, "asymmetry": 0.09}, "F5": {"Vzz_1e21_V_per_m2": 4.61, "asymmetry": 0.18}, "F6": {"Vzz_1e21_V_per_m2": 5.3, "asymmetry": 0.12}, "F7": {"Vzz_1e21_V_per_m2": 5.02, "asymmetry": 0.14}}}, "structure": {"cell": {"a": 6.252, "b": 5.853, "c": 8.501, "beta": 102.01}, "sites": [["Pu", "2a", 0.1644, 0, 0.1826], ["Zr", "2a", 0.3039, 0.0101, 0.719], ["F", "2a", 0.0662, 0.6826, 0.0218], ["F", "2a", 0.0531, 0.793, 0.7102], ["F", "2a", 0.1057, 0.2826, 0.7181], ["F", "2a", 0.2523, 1.0044, 0.4791], ["F", "2a", 0.3559, 0.0174, 0.9623], ["F", "2a", 0.451, 0.7368, 0.2789], ["F", "2a", 0.4689, 0.2596, 0.2587]], "relaxed_in": "r²SCAN+U (U = 1 eV on Pu)", "starting_structure": "a guess, made by putting other elements into another crystal's structure, and relaxing or resizing it with learned potentials"}, "ground_state": {"method": "r²SCAN+U", "program": "dft", "energy_above_hull_meV_per_atom": 48, "magnetic_order": "ferromagnetic", "kind_of_order_is_decided_in_this_method": false}, "notes_on_the_results": {"notes": ["In 10²¹ V/m², Vzz comes out as −17.5 (asymmetry 0.72) at Pu. That isn't given as a value, since the f shell may be partly filled, and this calculation can't be relied on for which of its orbitals are filled.", "The remaining notes are on the crystal's structure and ground state.", "The ground state's moments on plutonium are the spins alone, without the orbital moments that spin–orbit coupling brings. The real moments on plutonium, and their order, may be quite different, or they may vanish.", "The magnetic order is undecided, since the lowest states are too close to rank with confidence.", "The electrons with a U may settle in several states, and this is the lowest that a search found in this cell."]}, "run_times": {"this_property": ["r²SCAN+U single point with electric field gradients (18 atoms, 144 k-points, spin-polarised): 3.3 min on 16 vCPUs (Intel Xeon)."]}}